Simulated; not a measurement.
{"formula": "K2PbIn2O6", "space_group": "C2/m", "property": "Bader charges", "method": {"name": "r²SCAN, with Bader's analysis of the density", "program": "our DFT code", "known_error": "In our tests on over 100 crystals, our DFT code's and VASP's mean charges of an element differed by 0.01 e in the median, and by about 0.3 e at most, in perchlorates, where our DFT code's match a calculation with all the electrons."}, "notes": ["A Bader charge is not an oxidation state: in a salt it's usually smaller, and in an alloy it also counts how the atoms share the space.", "Our own script averages the atoms' charges, and gives any maximum of the density on a bond between two like atoms of a non-metal or metalloid to those atoms.", "The values leave out spin–orbit coupling.", "The remaining notes are on the crystal's structure and ground state.", "The gap of an oxide of Zn, Cd, In or tetravalent Sn in r²SCAN is often half the real one."], "values": {"mean_charges_e": {"K": 0.85, "Pb": 2.04, "In": 1.9, "O": -1.26}, "mean_basin_volumes_Å3": {"K": 19.3, "Pb": 14.3, "In": 12.2, "O": 15.7}}, "structure": {"cell": {"a": 5.709, "b": 9.872, "c": 6.564, "beta": 107.15}, "sites": [["K", "4g", 0, 0.169, 0], ["Pb", "2c", 0, 0, 0.5], ["In", "4h", 0, 0.3347, 0.5], ["O", "4i", 0.2693, 0, 0.3219], ["O", "8j", 0.225, 0.1687, 0.6788]], "relaxed_in": "r²SCAN", "starting_structure": "a calculated one from the Alexandria database"}, "ground_state": {"method": "r²SCAN", "program": "our DFT code", "energy_above_hull_meV_per_atom": 0, "magnetic_order": "none"}, "notes_on_the_results": {"notes": ["The basins leave out 3% of the cell, where the density is under 0.001 electrons per bohr³."]}, "run_times": {"this_property": ["Our DFT code, r²SCAN single point with Bader charges (11 atoms, 245 k-points): 31 s on 4 vCPUs (Intel Xeon)."]}}